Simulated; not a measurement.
{"material": "amorphous SiO₂/largely crystalline HfO₂ with an oxide layer of 75% V and 25% Mg", "family": "dipole layers between amorphous silica and largely crystalline hafnia", "design": {"dopant": "Mg", "codopant": "V", "share": 75}, "added_cations_1e14_per_cm2": {"Mg": 1.81, "V": 5.44}, "method": "Learned potentials made this structure. NEP89 quenched the two films, and PET-MAD relaxed them, and then, with every mass set to 25 u, melted the middle of the stack at 5000 K, held it at 3200 K for 4.5 ps, cooled it to 1400 K in 9 ps and then to 100 K, and relaxed it. r²SCAN at 500 eV (PAW, Γ point, dipole correction) then relaxed it for up to 12 steps, towards 0.12 eV/Å. Atoms tagged 0 stayed where the potentials put them, and those tagged 2 moved as one body. The undoped stacks' and crystalline oxides' values were calculated beforehand in the DFT code, with the same PAW files. A threshold shift is the vacuum step of a blank, which is the same stack with a layer of HfO₂, less this stack's.", "check_against_measurements": "This method missed its check: for six elements, differences between mean shifts were 0.32 V off, where 0.25 was allowed and predicting no change gives 0.44. That supports a large change's direction, and not its size. The other quantities are unchecked. No measured shift was compared for V.", "limits": "There is no silicon channel, gate metal or fixed charge, and the layer was put at the interface by hand. The potentials have no explicit long-range electrostatics. PET-MAD's energies favour large dipoles more than r²SCAN's do, so it probably exaggerates differences between layers. The slab's free faces can set its gap. The melt's height is fixed by an assumed volume for each oxide, which the added thickness mostly repeats.", "note": "This is one small glass. Its step scatters from glass to glass by 0.6 to 1.2 V, depending on the layer, so only the mean of many is a prediction. A state's shares are as the DFT code divides it among the atoms, and another division would give other shares.", "zero_of_the_shifts": "The blank only adds HfO₂ to HfO₂, which should shift nothing, yet its vacuum step lies 0.26 ± 0.05 V from that of the stack with no layer, for an unknown cause. So the zero of these shifts is unsure by about that much, and those from the blank were mostly more negative than the measured ones. This layer's mean shift is negative from the blank and positive from the stack with no layer, so the calculation doesn't show which way it moves a threshold.", "threshold_shift_of_all_cells_V": {"mean": -0.154, "standard_error": 0.07, "cells": 122, "mean_from_the_stack_with_no_layer": 0.121}, "r2SCAN": {"vacuum_step_hafnia_less_silica_eV": -0.906, "slab_gap_eV": 1.737, "highest_filled_state_shares": {"O": 0.94, "Si": 0.0, "Hf": 0.05, "Mg": 0.0, "V": 0.01}, "lowest_empty_state_shares": {"O": 0.26, "Si": 0.0, "Hf": 0.02, "Mg": 0.0, "V": 0.72}, "threshold_shift_V": -0.619, "largest_force_left_eV_per_angstrom": 0.057, "dopants": {"Mg": {"effective_coordination_number": 4.35, "oxygen_bond_angstrom": 2.044, "share_of_its_oxygens_on_Si": 0.22, "share_of_its_oxygens_on_Hf": 0.67}, "V": {"effective_coordination_number": 3.89, "oxygen_bond_angstrom": 1.731, "share_of_its_oxygens_on_Si": 0.09, "share_of_its_oxygens_on_Hf": 0.55}}, "Si_O_Si_bridges": 43, "oxygens_on_one_Si": 10, "O_O_bonds": 0}, "structure_from_the_learned_potentials": {"cell_angstrom": [10.5, 10.5, 30.0], "elements": "O Si Si O O O Si O O O O Si O Si Si O Si Si O O O Si Si O O O O O O O O O Si O O O Si Si O O O Si O O O O Si O Si O Si O O O O Si O O Si Si O O Si Si O O Si O Si O O O Hf O O Hf O O Hf O O O Hf Hf Hf O O Hf O O Hf O O Hf O O O Hf O O O O O O Hf Hf O O O O O O O O O O O Hf Hf O O O O O O Hf Hf O O Hf O O Hf Hf Hf O O O O Hf O Hf Hf Hf Mg O O O V V O O O V O O O O O V Mg O O V V O O O O", "tags": "1101111001111010111110111011011110010100000000110000011001111100100100001221221122211221221112221111111221112112122212211121221222112222211112211111111111111111111111111", "positions_angstrom": [[1.584, 2.645, 9.882], [1.972, 8.278, 9.616], [0.545, 3.571, 9.082], [3.196, 3.583, 14.356], [10.005, 4.276, 10.27], [8.576, 2.962, 11.975], [3.503, 4.511, 13.018], [4.433, 6.752, 5.496], [5.133, 9.379, 5.992], [8.863, 9.108, 10.755], [4.859, 5.464, 9.733], [9.718, 7.728, 10.937], [6.899, 9.59, 13.069], [8.955, 9.348, 7.132], [3.638, 10.432, 11.203], [5.259, 4.156, 5.552], [6.4, 5.918, 12.79], [5.853, 8.899, 12.047], [9.213, 1.015, 16.08], [4.77, 0.898, 10.517], [7.736, 5.335, 12.055], [8.358, 6.497, 8.386], [10.206, 8.012, 15.743], [9.969, 7.037, 12.392], [9.229, 0.88, 13.312], [4.256, 7.725, 7.933], [8.992, 6.682, 9.888], [9.071, 8.934, 15.098], [6.817, 6.023, 8.309], [3.111, 3.524, 11.789], [5.895, 7.288, 12.103], [6.036, 9.19, 10.432], [5.949, 0.144, 9.688], [9.848, 2.943, 8.108], [9.446, 10.3, 8.346], [4.351, 9.53, 12.36], [4.066, 5.213, 5.93], [1.979, 2.427, 11.457], [5.896, 3.523, 7.962], [5.955, 1.586, 6.036], [10.474, 4.151, 5.819], [6.244, 3.152, 6.416], [1.408, 8.662, 8.169], [2.59, 8.597, 5.928], [10.284, 9.016, 6.207], [8.441, 7.936, 7.706], [8.482, 4.259, 11.018], [9.886, 1.01, 10.715], [6.064, 0.06, 6.65], [7.864, 3.404, 6.229], [1.165, 8.214, 6.636], [2.559, 4.74, 5.482], [1.379, 4.453, 7.985], [7.46, 0.711, 9.8], [2.511, 0.93, 11.763], [1.242, 4.994, 6.434], [0.971, 6.608, 6.465], [2.607, 6.77, 9.606], [9.713, 1.827, 12.122], [8.928, 0.003, 9.89], [4.747, 7.984, 15.027], [7.288, 4.076, 9.943], [9.262, 3.897, 6.894], [3.867, 6.323, 8.722], [2.978, 9.424, 10.121], [5.434, 0.229, 8.15], [4.122, 8.143, 6.335], [0.728, 8.182, 10.6], [6.134, 4.733, 9.023], [9.126, 5.378, 7.536], [7.634, 10.082, 6.493], [3.843, 5.244, 7.529], [5.601, 10.412, 20.298], [5.547, 7.757, 22.701], [5.546, 10.48, 22.508], [9.024, 10.423, 20.412], [9.046, 7.756, 22.7], [7.298, 5.27, 24.463], [7.442, 2.463, 19.009], [4.022, 3.783, 20.843], [9.049, 10.48, 22.508], [0.296, 2.83, 24.513], [9.046, 3.978, 24.09], [5.538, 4.913, 20.442], [8.022, 10.416, 14.497], [3.796, 5.271, 24.463], [9.045, 2.506, 22.7], [3.71, 7.364, 19.238], [3.796, 8.079, 24.515], [7.296, 2.829, 24.518], [0.553, 7.506, 19.072], [6.763, 7.664, 16.932], [0.755, 0.695, 18.013], [9.048, 9.227, 24.091], [0.297, 8.079, 24.514], [0.297, 0.021, 24.465], [7.419, 9.182, 20.142], [9.147, 5.176, 20.442], [8.805, 6.411, 18.742], [0.048, 8.274, 17.256], [7.206, 6.437, 20.834], [10.166, 9.036, 19.838], [2.21, 8.717, 19.458], [0.296, 5.271, 24.463], [2.047, 3.977, 24.089], [0.782, 6.46, 13.79], [7.496, 3.893, 20.386], [0.504, 5.598, 17.696], [7.296, 0.02, 24.465], [3.794, 0.61, 20.677], [3.419, 1.544, 16.19], [9.048, 5.23, 22.505], [4.092, 6.529, 20.954], [2.047, 10.479, 22.508], [5.547, 5.231, 22.507], [5.547, 2.506, 22.702], [7.212, 1.242, 20.741], [5.547, 3.977, 24.09], [7.296, 6.642, 22.989], [2.355, 5.715, 19.222], [9.078, 3.232, 17.875], [0.133, 6.564, 20.833], [2.047, 2.505, 22.7], [0.932, 2.677, 16.164], [3.797, 2.83, 24.516], [3.796, 1.39, 22.991], [2.087, 4.104, 20.471], [7.297, 8.078, 24.517], [2.046, 5.23, 22.506], [2.047, 9.226, 24.09], [7.278, 4.785, 16.718], [5.167, 8.742, 19.306], [0.296, 6.641, 22.988], [5.548, 9.227, 24.091], [0.295, 1.391, 22.99], [2.046, 7.757, 22.698], [3.796, 0.021, 24.466], [4.193, 9.877, 16.886], [0.232, 1.021, 20.903], [1.854, 0.508, 19.896], [8.795, 0.942, 18.668], [7.296, 1.391, 22.991], [3.796, 6.642, 22.989], [7.04, 7.497, 19.058], [3.024, 8.538, 15.824], [0.65, 2.562, 12.39], [6.341, 0.325, 15.688], [4.871, 5.603, 16.121], [2.095, 5.568, 17.108], [5.105, 0.744, 16.758], [5.458, 6.184, 18.793], [9.836, 6.445, 15.342], [5.74, 3.622, 18.639], [5.88, 6.952, 15.641], [5.846, 0.956, 18.4], [5.084, 4.933, 12.905], [5.626, 2.779, 16.22], [1.748, 5.479, 15.477], [2.45, 5.758, 12.981], [5.739, 4.249, 16.978], [9.173, 5.259, 17.018], [6.86, 6.346, 14.311], [0.07, 3.89, 20.465], [2.567, 2.955, 15.894], [10.004, 1.662, 17.372], [1.174, 8.146, 14.843], [2.158, 2.376, 19.52], [2.836, 7.174, 17.245], [3.067, 4.021, 17.214]]}, "structure_after_r2SCAN": {"cell_angstrom": [10.5, 10.5, 30.0], "elements": "O Si Si O O O Si O O O O Si O Si Si O Si Si O O O Si Si O O O O O O O O O Si O O O Si Si O O O Si O O O O Si O Si O Si O O O O Si O O Si Si O O Si Si O O Si O Si O O O Hf O O Hf O O Hf O O O Hf Hf Hf O O Hf O O Hf O O Hf O O O Hf O O O O O O Hf Hf O O O O O O O O O O O Hf Hf O O O O O O Hf Hf O O Hf O O Hf Hf Hf O O O O Hf O Hf Hf Hf Mg O O O V V O O O V O O O O O V Mg O O V V O O O O", "tags": "1101111001111010111110111011011110010100000000110000011001111100100100001221221122211221221112221111111221112112122212211121221222112222211112211111111111111111111111111", "positions_angstrom": [[1.573, 2.608, 9.847], [1.976, 8.273, 9.609], [0.545, 3.571, 9.082], [3.24, 3.515, 14.25], [10.025, 4.281, 10.262], [8.603, 2.956, 11.957], [3.543, 4.449, 12.926], [4.433, 6.752, 5.496], [5.133, 9.379, 5.992], [8.875, 9.099, 10.744], [4.859, 5.462, 9.732], [9.734, 7.72, 10.921], [6.906, 9.538, 12.973], [8.955, 9.348, 7.132], [3.642, 10.402, 11.182], [5.259, 4.156, 5.552], [6.404, 5.881, 12.713], [5.84, 8.847, 11.984], [9.236, 0.932, 15.93], [4.783, 0.876, 10.528], [7.754, 5.325, 12.001], [8.358, 6.497, 8.386], [10.204, 7.947, 15.588], [9.98, 6.981, 12.344], [9.255, 0.835, 13.236], [4.256, 7.725, 7.933], [9.013, 6.676, 9.87], [9.058, 8.836, 14.924], [6.817, 6.023, 8.309], [3.149, 3.46, 11.701], [5.881, 7.238, 12.021], [6.024, 9.154, 10.374], [5.951, 0.129, 9.681], [9.848, 2.943, 8.108], [9.446, 10.3, 8.346], [4.346, 9.477, 12.323], [4.066, 5.213, 5.93], [1.991, 2.383, 11.411], [5.896, 3.523, 7.962], [5.955, 1.586, 6.036], [10.474, 4.151, 5.819], [6.244, 3.152, 6.416], [1.408, 8.662, 8.169], [2.59, 8.597, 5.928], [10.284, 9.016, 6.207], [8.441, 7.936, 7.706], [8.497, 4.243, 10.987], [9.9, 1.016, 10.67], [6.064, 0.06, 6.65], [7.864, 3.404, 6.229], [1.165, 8.214, 6.636], [2.559, 4.74, 5.482], [1.379, 4.453, 7.985], [7.459, 0.695, 9.812], [2.497, 0.88, 11.735], [1.242, 4.994, 6.434], [0.971, 6.608, 6.465], [2.599, 6.76, 9.598], [9.737, 1.816, 12.082], [8.93, -0.007, 9.884], [4.717, 7.923, 14.882], [7.302, 4.058, 9.916], [9.262, 3.897, 6.894], [3.867, 6.323, 8.722], [3.004, 9.407, 10.082], [5.434, 0.229, 8.15], [4.122, 8.143, 6.335], [0.74, 8.201, 10.602], [6.134, 4.733, 9.023], [9.126, 5.378, 7.536], [7.634, 10.082, 6.493], [3.843, 5.244, 7.529], [5.63, 10.38, 20.123], [5.569, 7.748, 22.512], [5.568, 10.471, 22.319], [9.048, 10.414, 20.24], [9.068, 7.747, 22.511], [7.32, 5.261, 24.273], [7.461, 2.449, 18.812], [4.044, 3.754, 20.699], [9.071, 10.471, 22.319], [0.318, 2.82, 24.323], [9.068, 3.968, 23.9], [5.549, 4.882, 20.27], [8.038, 10.357, 14.392], [3.817, 5.262, 24.274], [9.066, 2.497, 22.511], [3.752, 7.326, 19.041], [3.818, 8.07, 24.326], [7.318, 2.82, 24.329], [0.598, 7.523, 18.899], [6.749, 7.657, 16.777], [0.78, 0.659, 17.844], [9.07, 9.217, 23.902], [0.319, 8.07, 24.325], [0.319, 0.012, 24.276], [7.459, 9.166, 19.953], [9.175, 5.165, 20.258], [8.792, 6.372, 18.548], [0.035, 8.265, 17.09], [7.219, 6.419, 20.654], [10.233, 9.062, 19.658], [2.266, 8.693, 19.274], [0.317, 5.262, 24.274], [2.069, 3.967, 23.9], [0.819, 6.355, 13.703], [7.526, 3.884, 20.17], [0.507, 5.582, 17.58], [7.318, 0.01, 24.276], [3.822, 0.56, 20.484], [3.382, 1.483, 16.072], [9.07, 5.221, 22.316], [4.112, 6.516, 20.762], [2.069, 10.47, 22.319], [5.569, 5.222, 22.317], [5.569, 2.497, 22.513], [7.227, 1.233, 20.55], [5.569, 3.968, 23.9], [7.318, 6.633, 22.8], [2.426, 5.649, 19.032], [9.102, 3.194, 17.684], [0.155, 6.563, 20.63], [2.069, 2.496, 22.511], [0.902, 2.653, 16.017], [3.818, 2.821, 24.326], [3.818, 1.381, 22.802], [2.117, 4.055, 20.307], [7.319, 8.069, 24.327], [2.068, 5.221, 22.317], [2.069, 9.217, 23.901], [7.258, 4.717, 16.583], [5.201, 8.704, 19.138], [0.318, 6.632, 22.799], [5.569, 9.218, 23.902], [0.317, 1.382, 22.8], [2.068, 7.748, 22.509], [3.818, 0.011, 24.277], [4.208, 9.841, 16.736], [0.245, 1.02, 20.721], [1.874, 0.463, 19.747], [8.811, 0.93, 18.5], [7.318, 1.382, 22.802], [3.818, 6.633, 22.799], [7.059, 7.476, 18.899], [3.012, 8.535, 15.676], [0.674, 2.55, 12.358], [6.353, 0.304, 15.533], [4.832, 5.564, 16.011], [2.095, 5.514, 16.996], [5.11, 0.722, 16.599], [5.49, 6.133, 18.605], [9.849, 6.371, 15.228], [5.705, 3.562, 18.5], [5.852, 6.909, 15.527], [5.863, 0.922, 18.217], [5.119, 4.864, 12.816], [5.578, 2.731, 16.087], [1.725, 5.334, 15.359], [2.5, 5.701, 12.882], [5.71, 4.202, 16.851], [9.175, 5.201, 16.864], [6.862, 6.3, 14.23], [0.092, 3.879, 20.298], [2.554, 2.911, 15.777], [10.033, 1.619, 17.202], [1.181, 8.068, 14.697], [2.177, 2.331, 19.362], [2.794, 7.142, 17.071], [3.062, 3.948, 17.103]]}, "run_times": ["melt and quench of 2 cells with the learned potential PET-MAD, 64 runs (169 atoms): 4,422 to 5,879 s each on 4 vCPUs (AMD EPYC).", "r²SCAN relaxation, 128 runs (169 atoms): 109 to 1,428 s each on 16 vCPUs (AMD EPYC, Intel Xeon).", "HSE06 single point, 4 runs (169 atoms): 686 to 1,022 s each on 16 vCPUs (AMD EPYC)."]}